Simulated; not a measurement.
{"formula": "TaFeRhPt", "space_group": "Pmmm", "property": "orbital make-up of the electronic states", "method": {"name": "r²SCAN, with Löwdin's projections of the states", "program": "our DFT code", "known_error": "In our tests on 61 crystals, our DFT code and VASP agreed within 0.05 eV on a centre and 1 point on a share nine times in ten, but another choice of orbitals often changes a share by 10 to 60% of itself, and typically moves a centre by 0.1 eV, or by 0.3 for an early metal's d and 0.7 for a metal's p."}, "notes": ["Our DFT code projects the states on free atoms' orbitals, made orthogonal by Löwdin's method, and our own script averages over energy, so counts and shares are approximate.", "A shell's centre is the mean energy of the middle 80% of its filled states, over all its element's atoms, and its marks are the means around their 10% and 90% points. Its count includes its share of the bonds, so a formally empty shell has one too.", "Energies are from the Fermi level, and states are counted down to −12 eV, or −17 for Ta 5d. A shell may have gaps between its marks, so its centre is a mean and needn't be a level. Weight in a distant band can pull a mark far out, and the centre too.", "Densities of states are of both spins, and are converged to about 5%, except beside narrow peaks and in dips. Those at the Fermi level are averaged over about 0.1 eV, so beside a steep edge they take in its tail.", "The rest of the states lies in shells that aren't named, such as most elements' outer s, or in no orbital, as between the atoms. Most metals' empty p shells aren't projected on, so their neighbours' counts and shares take in part of that weight.", "These states are calculated without spin–orbit coupling, which would split Pt 5d and Ta 5d.", "The remaining notes are on the crystal's structure and ground state.", "r²SCAN puts the magnetic metals Cr, Fe and Co too low in energy beside many of their compounds, so one that has been made can seem unstable, most of all where that element is among its competing phases.", "r²SCAN can give a metal moments that are too large, or that the real one lacks, and can choose the wrong order."], "values": {"filled_shells": {"Ta 5d": {"electrons_per_atom": 3.9, "centre_eV": -3.71, "lower_mark_eV": -6.4, "upper_mark_eV": -1.1}, "Fe 3d": {"electrons_per_atom": 6.7, "centre_eV": -2.91, "lower_mark_eV": -5.2, "upper_mark_eV": -0.9}, "Rh 4d": {"electrons_per_atom": 8.3, "centre_eV": -3.44, "lower_mark_eV": -5.9, "upper_mark_eV": -1.5}, "Pt 5d": {"electrons_per_atom": 8.9, "centre_eV": -4.63, "lower_mark_eV": -6.3, "upper_mark_eV": -2.1}}, "states_at_the_fermi_level_per_eV_per_atom": 0.3, "mean_states_per_eV_per_atom_in_ranges_from_the_fermi_level": {"−1.5 to 0 eV": 0.65, "−0.3 to 0 eV": 0.29, "0 to 0.3 eV": 0.4, "0 to 1.5 eV": 0.94}, "shares_at_the_fermi_level_percent": {"Fe 3d": 41, "Ta 5d": 25, "Rh 4d": 14, "Pt 5d": 9, "the rest": 11}, "states_at_the_fermi_level_per_eV_per_atom_of_its_element": {"Ta 5d": 0.3, "Fe 3d": 0.48, "Rh 4d": 0.17, "Pt 5d": 0.1}}, "structure": {"cell": {"a": 3.817, "b": 3.831, "c": 3.943}, "sites": [["Ta", "1a", 0, 0, 0], ["Fe", "1d", 0.5, 0, 0.5], ["Rh", "1f", 0.5, 0.5, 0], ["Pt", "1g", 0, 0.5, 0.5]], "relaxed_in": "r²SCAN", "starting_structure": "a calculated one from the Alexandria database"}, "ground_state": {"method": "r²SCAN", "program": "our DFT code", "energy_above_hull_meV_per_atom": 16, "magnetic_order": "ferromagnetic"}, "notes_on_the_results": {"notes": ["Within 1.5 eV of the Fermi level the density of states, per eV and atom and averaged over about 0.1 eV, is highest (1.34) at the upper end of that range. Within 1.5 eV of the Fermi level it is lowest (0.28) at −0.10 eV."]}, "run_times": {"this_property": ["Our DFT code, r²SCAN single point with density of states (4 atoms, 9×9×9 k-mesh, 17×17×17 k-mesh for the density of states, spin-polarised): 24 s on 16 vCPUs (AMD EPYC)."]}}